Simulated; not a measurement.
{"material": "amorphous Al₆₂Y₂₅Sr₁₃ oxide", "nominal_atomic_percent": {"Al": 25.46, "O": 58.93, "Sr": 5.34, "Y": 10.27}, "how_its_cells_were_made": "The learned potential PET-MAD-S 1.6 cooled 6 melts of about 101 atoms (starting temperature 3500 to 4100 K) at 77 to 90 K/ps, with its pressure corrected to DFT's, to 45% of their starting temperature, and then to 300 K in a few ps. VASP, in r²SCAN+rVV10 without spin, then relaxed each glass's atoms and volume at 0 K. Springs kept the hot anions from pairing. So fast a quench leaves more disorder than a real glass has, and the composition may really crystallise or unmix.", "cells": 6, "density": {"method": "The volume that VASP's r²SCAN+rVV10 gave after the learned potential's quench.", "known_error": "It was 4% from the measured density (root mean square) in 45 oxide glasses and dense films.", "g_per_cm3": 3.85}, "thermal_conductivity": {"method": "Calculated by the harmonic theory of Allen and Feldman, in r²SCAN+rVV10 without spin, by our plane-wave PAW DFT code. That relaxed each cell's atoms again at its volume, to 0.003 eV/Å, and found its force constants by perturbation theory, at 500 eV and Γ. They were interpolated to 4×4×4 wavevectors, with the long-ranged forces of the Born charges. A mode's diffusivity sums its couplings to the others by the heat flux, and we gave that sum's delta function a Gaussian's standard deviation of 1.2 to 1.3 meV, which is four spacings of the lower half of the modes. The modes have Bose–Einstein statistics, and the structure is frozen at every temperature. Anharmonicity, the long free paths of sound waves, any electrons' heat and a film's interfaces are left out.", "known_error": "It usually reads low, and it failed its check on films. For about 55 bulk oxide glasses at room temperature, it gave a median 0.8 of the measured value, and 0.65 to 1.1 for eight in ten. About a quarter of those were measured as diffusivities, which we multiplied by our own heat capacities. For 19 oxide and nitride films the median was 0.8 too, but that range was 0.5 to 1.6, and it predicted the changes between one laboratory's films no better than assuming none. In–Zn and In–Ga–Zn oxides read 0.45 to 0.75, and no oxide of Hf or Zr could be checked. Other temperatures are nearly unchecked, and the cold values can be much lower still, as Si₃N₄'s was at 100 K.", "numerical_tests": "In tests on three to fourteen oxide cells each, other k-points, a higher cutoff or HSE06 moved the value at 300 K by under 2%. Twice the atoms moved Al₂O₃'s by 2%, and SiO₂'s by −1 ± 8%. VASP's force constants, with our own sum, agreed within 3% in two cells.", "cautions": ["Some of these results are doubtful; see the notes after them."], "at_300_k_w_per_m_k": 0.939, "its_standard_error_over_the_cells": 0.01, "by_cell_at_300_k_w_per_m_k": {"1": 0.957, "2": 0.903, "3": 0.952, "4": 0.9, "5": 0.972, "6": 0.948}, "thermal_diffusivity_at_300_k_mm2_per_s": 0.416, "by_temperature_w_per_m_k": {"100 K": 0.444, "150 K": 0.634, "200 K": 0.77, "250 K": 0.868, "300 K": 0.939, "400 K": 1.03, "500 K": 1.08, "600 K": 1.11}, "notes_on_the_results": {"cautions": ["In cell 5, some interpolated modes away from Γ are imaginary, and are left out."]}}, "minimum_thermal_conductivity": {"method": "Cahill and Pohl's formula, for comparison, with the speeds of sound from Voigt's averages of VASP's r²SCAN+rVV10 elastic constants. For those a learned potential proposed how the ions follow a strain.", "known_error": "For about 75 oxides and nitrides, the value at 300 K was a median 1.0 times the measured one, and 0.7 to 1.6 for eight in ten. Such cells' Young's moduli average about a fifth under the measured ones, so the speeds are probably a tenth low.", "longitudinal_and_transverse_speeds_km_per_s": [6.11, 3.31], "at_300_k_w_per_m_k": 1.1, "at_high_temperature_w_per_m_k": 1.3}, "thermodynamics": {"method": "Our harmonic sums over the same r²SCAN+rVV10 modes of our DFT code, at constant volume.", "known_error": "They weren't checked against measurements. They leave out anharmonicity, expansion, the glass transition and the configurational entropy.", "heat_capacity_j_per_g_k": {"100 K": 0.219, "150 K": 0.344, "200 K": 0.445, "250 K": 0.525, "300 K": 0.586, "400 K": 0.668, "500 K": 0.716, "600 K": 0.747}, "vibrational_entropy_at_300_k_j_per_k_and_mole_of_atoms": 17.2, "zero_point_energy_mev_per_atom": 78.2}, "vibrations": {"method": "Our sums over the same harmonic r²SCAN+rVV10 modes and Allen–Feldman diffusivities of our DFT code, with the cells pooled. A participation ratio is 1 where all atoms share a mode's energy equally.", "known_error": "They weren't checked against measurements. In four cells of various glasses, VASP's wavenumbers agreed within about 5 cm⁻¹ (root mean square). So small a cell describes the lowest band poorly, and overstates a localised mode's participation ratio.", "columns": ["per cent of the modes", "their mean diffusivity in mm²/s", "per cent of the conductivity at 300 K", "their mean participation ratio at Γ", "per cent of the infrared intensity at Γ, by the Born charges of every cell"], "by_wavenumber_per_cm": {"0 to 100": [6.4, 0.736, 15.8, 0.19, 1.3], "100 to 200": [16.1, 0.512, 26.8, 0.32, 4.9], "200 to 300": [15.6, 0.424, 20.0, 0.46, 8.6], "300 to 400": [14.8, 0.384, 15.4, 0.44, 12.5], "400 to 500": [12.0, 0.354, 10.1, 0.4, 14.9], "500 to 600": [9.1, 0.284, 5.1, 0.32, 11.0], "600 to 700": [8.7, 0.222, 3.1, 0.27, 14.9], "700 to 800": [8.2, 0.194, 2.0, 0.21, 16.7], "800 to 900": [6.6, 0.21, 1.4, 0.16, 11.4], "900 to 1000": [2.2, 0.138, 0.2, 0.06, 3.2], "1000 to 1100": [0.2, 0.116, 0.0, 0.03, 0.6]}}, "dielectric_response": {"method": "Perturbation theory in r²SCAN+rVV10 by our DFT code, on a shifted 2×2×2 mesh, with the ions' part from the harmonic modes at Γ. One soft mode can dominate that part in a cell, so these are medians over every cell.", "known_error": "These weren't themselves checked against measurements. In 356 oxide cells both constants were a median 2% above those of a method in VASP, whose static constant erred by about 25% against measured oxides. That one was 1.6 to 1.8 times too high for five of nine films with much La or Zr, and only 0.4 to 0.6 of the four highest measured constants, those of Nb₂O₅, SrTa₂O₆, LaLuO₃ and a bismuth borate.", "electronic_dielectric_constant": 3.09, "static_dielectric_constant": 11.3, "mean_born_charges_e": {"Al": 2.65, "O": -1.99, "Sr": 2.46, "Y": 3.56}}, "run_times": ["r²SCAN+rVV10 relaxation, perturbation theory with a field and Allen–Feldman sums in our DFT code, 6 runs (100 to 102 atoms): 439 to 548 s each on 16 vCPUs (AMD EPYC)."]}